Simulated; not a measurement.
{"formula": "Sr2Pd4SnGe3", "space_group": "P-4m2", "property": "electric field gradients and quadrupole couplings", "method": {"name": "r²SCAN", "program": "our DFT code", "known_error": "In our tests on 74 crystals, 83 quadrupole couplings of various elements lay typically 10% from the measured ones, and within 25% four times in five, though small ones can be far off."}, "notes": ["The gradients are for atoms at rest. Vzz is the tensor's principal value of largest size. A coupling is the size of eQVzz/h, for the isotope's tabulated quadrupole moment Q (Stone, IAEA, INDC(NDS)-0833, 2021). A site's number counts its element's sites in the structure's order.", "Spin–orbit coupling is left out, which can move the gradients at and beside Sn. In our tests it moved some heavy elements' by next to nothing, and Bi's in Bi₂Se₃ by over half."], "caution": "Some of these results are doubtful; see the notes after them.", "values": {"sites": {"Sr": {"Vzz_1e21_V_per_m2": 1.43, "asymmetry": 0.46, "isotope": "87Sr", "quadrupole_coupling_size_MHz": 10.5, "highest_NQR_line_MHz": 1.73}, "Pd1": {"Vzz_1e21_V_per_m2": 5.18, "asymmetry": 0.0, "isotope": "105Pd", "quadrupole_coupling_size_MHz": 82.7, "highest_NQR_line_MHz": 24.8}, "Pd2": {"Vzz_1e21_V_per_m2": 5.24, "asymmetry": 0.0, "isotope": "105Pd", "quadrupole_coupling_size_MHz": 83.6, "highest_NQR_line_MHz": 25.1}, "Pd3": {"Vzz_1e21_V_per_m2": -2.79, "asymmetry": 0.39, "isotope": "105Pd", "quadrupole_coupling_size_MHz": 44.5, "highest_NQR_line_MHz": 13.0}, "Sn": {"Vzz_1e21_V_per_m2": -17.6, "asymmetry": 0.0}, "Ge1": {"Vzz_1e21_V_per_m2": -9.33, "asymmetry": 0.0, "Vzz_axis": "along c", "isotope": "73Ge", "quadrupole_coupling_size_MHz": 44.2, "highest_NQR_line_MHz": 7.37}, "Ge2": {"Vzz_1e21_V_per_m2": -1.37, "asymmetry": 0.15, "Vzz_axis": "along c (towards a neighbouring Pd)", "isotope": "73Ge", "quadrupole_coupling_size_MHz": 6.48, "highest_NQR_line_MHz": 1.08}}}, "structure": {"cell": {"a": 4.424, "c": 10.512}, "sites": [["Sr", "2g", 0, 0.5, 0.2436], ["Pd", "1a", 0, 0, 0], ["Pd", "1b", 0.5, 0.5, 0], ["Pd", "2g", 0, 0.5, 0.642], ["Sn", "1c", 0.5, 0.5, 0.5], ["Ge", "1d", 0, 0, 0.5], ["Ge", "2g", 0, 0.5, 0.8825]], "relaxed_in": "r²SCAN", "starting_structure": "a calculated one from the Alexandria database"}, "ground_state": {"method": "r²SCAN", "program": "our DFT code", "energy_above_hull_meV_per_atom": 22, "magnetic_order": "none"}, "notes_on_the_results": {"notes": ["At Ge2, a coarser mesh of k-points changes the gradient by 6%.", "By Löwdin's projections, Ge1's p orbital along the axis of Vzz holds 1.08 electrons, and the two across it 0.86 each on average; Ge2's p orbital along the axis of Vzz holds 0.98 electrons, and the two across it 0.96 each on average. These counts move charge from anions to cations, so they compare only between sites with like neighbours, and to about 0.03 electron. In our tests such counts followed large changes of a gradient, but not always those of about 10%.", "The gradient at Pd1, Pd2 and Pd3 is what is left of large parts that cancel. In our repeats of gradients over 0.3 × 10²¹ V/m² that passed our other checks, our DFT code's and VASP's sizes differed by over a quarter at 3 of 36 sites of Pd and 12 of 55 of Pt.", "At Sr, Pd1, Pd2, Pd3 and Sn, a coarser mesh of k-points may change the gradient by up to a quarter, or by 0.04 × 10²¹ V/m² where it is small."]}, "run_times": {"this_property": ["Our DFT code, r²SCAN single point with electric field gradients, 2 runs (10 atoms): 18 s (968 k-points) and 25 s (1,960 k-points) on 16 vCPUs (AMD EPYC).", "Our DFT code, r²SCAN single point (10 atoms, 432 k-points): 38 s on 4 vCPUs (AMD EPYC).", "Together these used 14 vCPU-minutes."]}}